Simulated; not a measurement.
{"series": "abstraction by a radical, as the face changes (reaction: H(g) + CH₃* → CH₄(g); crystal: diamond; cover of the other sites: H; other atom's group: H; at a surface C atom)", "what_changes": "the face", "about": "These values are gathered from the members' own records, and the series may have further members that aren't given here. A pair of members is compared in the methods that have both. The methods disagree on it if two put it in opposite orders, each by more than any stated margin, and it's otherwise too close to tell if one is within that margin. Signs are counted likewise. A percentage is null where the mean size is within the margin. Agreement between methods doesn't show that they're right.", "quantities": [{"quantity": "the barrier from the lowest earlier minimum on the surface to the saddle, in eV", "methods_and_checks": ["Plane-wave PAW DFT on slabs in the DFT code, with no zero-point terms. A learned potential proposed the structures, r²SCAN+rVV10 converged them, and any other method is a single point on those. This sort of step missed our check against measurements. Against 3 measured activation energies for an H atom to take hydrogen from silicon or diamond, with zero-point terms added and the lowest of our mechanisms for each, r²SCAN+rVV10 was off by 0.15 eV on average (131% of their mean size), and too low in each. Most of that error is diamond's, as silicon has almost no barrier. RPBE has no dispersion term, so can put a state that dispersion binds, as it does a large adsorbed molecule, far too high. The methods' agreement is therefore also counted without it. A value “on a cluster” is a hybrid's on the slab, corrected to the named method on a cluster that is cut from it, and so isn't independent of that hybrid's."], "members": [{"member": "(001)-2×1", "note": "Its radical was aimed by rule.", "r²SCAN+rVV10": 1.13, "CCSD(T) on a cluster": 1.46, "HSE06-D3(BJ)": 1.32, "rev-vdW-DF2": 1.05, "RPBE": 1.1, "ωB97M-V": 1.46}, {"member": "(110)", "note": "Its radical was aimed by rule.", "r²SCAN+rVV10": 0.77, "CCSD(T) on a cluster": 1.1, "HSE06-D3(BJ)": 0.99, "rev-vdW-DF2": 0.71, "RPBE": 0.75, "ωB97M-V": 1.13}, {"member": "(111)", "r²SCAN+rVV10": 0.98, "CCSD(T) on a cluster": 1.35, "HSE06-D3(BJ)": 1.2, "rev-vdW-DF2": 0.91, "RPBE": 0.97, "ωB97M-V": 1.36}], "agreement": {"margin": 0.03, "all methods but CCSD(T) on a cluster and RPBE": {"on_each_member's_sign": {"agree": 3, "disagree": 0}, "on_each_pair's_order": {"agree": 3, "disagree": 0}}, "all methods": {"on_each_member's_sign": {"agree": 3, "disagree": 0}, "on_each_pair's_order": {"agree": 3, "disagree": 0}}, "HSE06-D3(BJ) against r²SCAN+rVV10": {"on_each_member's_sign": {"agree": 3, "disagree": 0}, "on_each_pair's_order": {"agree": 3, "disagree": 0}, "mean_difference": 0.21, "mean_absolute_difference_as_percent_of_the_mean_size": 21.9, "mean_absolute_difference_in_changes_between_members_as_percent_of_their_mean_size": 8.3}, "rev-vdW-DF2 against r²SCAN+rVV10": {"on_each_member's_sign": {"agree": 3, "disagree": 0}, "on_each_pair's_order": {"agree": 3, "disagree": 0}, "mean_difference": -0.07, "mean_absolute_difference_as_percent_of_the_mean_size": 7.3, "mean_absolute_difference_in_changes_between_members_as_percent_of_their_mean_size": 5.6}, "ωB97M-V against r²SCAN+rVV10": {"on_each_member's_sign": {"agree": 3, "disagree": 0}, "on_each_pair's_order": {"agree": 3, "disagree": 0}, "mean_difference": 0.357, "mean_absolute_difference_as_percent_of_the_mean_size": 37.2, "mean_absolute_difference_in_changes_between_members_as_percent_of_their_mean_size": 13.9}, "CCSD(T) on a cluster against r²SCAN+rVV10": {"on_each_member's_sign": {"agree": 3, "disagree": 0}, "on_each_pair's_order": {"agree": 3, "disagree": 0}, "mean_difference": 0.343, "mean_absolute_difference_as_percent_of_the_mean_size": 35.8, "mean_absolute_difference_in_changes_between_members_as_percent_of_their_mean_size": 11.1}, "RPBE against r²SCAN+rVV10": {"on_each_member's_sign": {"agree": 3, "disagree": 0}, "on_each_pair's_order": {"agree": 3, "disagree": 0}, "mean_difference": -0.02, "mean_absolute_difference_as_percent_of_the_mean_size": 2.1, "mean_absolute_difference_in_changes_between_members_as_percent_of_their_mean_size": 5.6}}}, {"quantity": "the largest rise on the whole way from the reactants to the products, any desorption included, in eV", "methods_and_checks": ["Plane-wave PAW DFT on slabs in the DFT code, with no zero-point terms. A learned potential proposed the structures, r²SCAN+rVV10 converged them, and any other method is a single point on those. This sort of step missed our check against measurements. Against 3 measured activation energies for an H atom to take hydrogen from silicon or diamond, with zero-point terms added and the lowest of our mechanisms for each, r²SCAN+rVV10 was off by 0.15 eV on average (131% of their mean size), and too low in each. Most of that error is diamond's, as silicon has almost no barrier. RPBE has no dispersion term, so can put a state that dispersion binds, as it does a large adsorbed molecule, far too high. The methods' agreement is therefore also counted without it. A value “on a cluster” is a hybrid's on the slab, corrected to the named method on a cluster that is cut from it, and so isn't independent of that hybrid's."], "members": [{"member": "(001)-2×1", "note": "Its radical was aimed by rule.", "r²SCAN+rVV10": 1.13, "CCSD(T) on a cluster": 1.46, "HSE06-D3(BJ)": 1.32, "rev-vdW-DF2": 1.05, "RPBE": 1.15, "ωB97M-V": 1.49}, {"member": "(110)", "note": "Its radical was aimed by rule.", "r²SCAN+rVV10": 0.77, "CCSD(T) on a cluster": 1.1, "HSE06-D3(BJ)": 0.99, "rev-vdW-DF2": 0.71, "RPBE": 0.79, "ωB97M-V": 1.17}, {"member": "(111)", "r²SCAN+rVV10": 0.98, "CCSD(T) on a cluster": 1.35, "HSE06-D3(BJ)": 1.2, "rev-vdW-DF2": 0.91, "RPBE": 0.97, "ωB97M-V": 1.36}], "agreement": {"margin": 0.03, "all methods but CCSD(T) on a cluster and RPBE": {"on_each_member's_sign": {"agree": 3, "disagree": 0}, "on_each_pair's_order": {"agree": 3, "disagree": 0}}, "all methods": {"on_each_member's_sign": {"agree": 3, "disagree": 0}, "on_each_pair's_order": {"agree": 3, "disagree": 0}}, "HSE06-D3(BJ) against r²SCAN+rVV10": {"on_each_member's_sign": {"agree": 3, "disagree": 0}, "on_each_pair's_order": {"agree": 3, "disagree": 0}, "mean_difference": 0.21, "mean_absolute_difference_as_percent_of_the_mean_size": 21.9, "mean_absolute_difference_in_changes_between_members_as_percent_of_their_mean_size": 8.3}, "rev-vdW-DF2 against r²SCAN+rVV10": {"on_each_member's_sign": {"agree": 3, "disagree": 0}, "on_each_pair's_order": {"agree": 3, "disagree": 0}, "mean_difference": -0.07, "mean_absolute_difference_as_percent_of_the_mean_size": 7.3, "mean_absolute_difference_in_changes_between_members_as_percent_of_their_mean_size": 5.6}, "ωB97M-V against r²SCAN+rVV10": {"on_each_member's_sign": {"agree": 3, "disagree": 0}, "on_each_pair's_order": {"agree": 3, "disagree": 0}, "mean_difference": 0.38, "mean_absolute_difference_as_percent_of_the_mean_size": 39.6, "mean_absolute_difference_in_changes_between_members_as_percent_of_their_mean_size": 11.1}, "CCSD(T) on a cluster against r²SCAN+rVV10": {"on_each_member's_sign": {"agree": 3, "disagree": 0}, "on_each_pair's_order": {"agree": 3, "disagree": 0}, "mean_difference": 0.343, "mean_absolute_difference_as_percent_of_the_mean_size": 35.8, "mean_absolute_difference_in_changes_between_members_as_percent_of_their_mean_size": 11.1}, "RPBE against r²SCAN+rVV10": {"on_each_member's_sign": {"agree": 3, "disagree": 0}, "on_each_pair's_order": {"agree": 3, "disagree": 0}, "mean_difference": 0.01, "mean_absolute_difference_as_percent_of_the_mean_size": 1.7, "mean_absolute_difference_in_changes_between_members_as_percent_of_their_mean_size": 8.3}}}, {"quantity": "the saddle's energy from the gas, in eV", "methods_and_checks": ["Plane-wave PAW DFT on slabs in the DFT code, with no zero-point terms. A learned potential proposed the structures, r²SCAN+rVV10 converged them, and any other method is a single point on those. This sort of step missed our check against measurements. Against 3 measured activation energies for an H atom to take hydrogen from silicon or diamond, with zero-point terms added and the lowest of our mechanisms for each, r²SCAN+rVV10 was off by 0.15 eV on average (131% of their mean size), and too low in each. Most of that error is diamond's, as silicon has almost no barrier. RPBE has no dispersion term, so can put a state that dispersion binds, as it does a large adsorbed molecule, far too high. The methods' agreement is therefore also counted without it. A value “on a cluster” is a hybrid's on the slab, corrected to the named method on a cluster that is cut from it, and so isn't independent of that hybrid's."], "members": [{"member": "(001)-2×1", "note": "Its radical was aimed by rule.", "r²SCAN+rVV10": 1.1, "CCSD(T) on a cluster": 1.45, "HSE06-D3(BJ)": 1.32, "rev-vdW-DF2": 1.02, "RPBE": 1.15, "ωB97M-V": 1.49}, {"member": "(110)", "note": "Its radical was aimed by rule.", "r²SCAN+rVV10": 0.74, "CCSD(T) on a cluster": 1.09, "HSE06-D3(BJ)": 0.99, "rev-vdW-DF2": 0.68, "RPBE": 0.79, "ωB97M-V": 1.17}, {"member": "(111)", "r²SCAN+rVV10": 0.95, "CCSD(T) on a cluster": 1.33, "HSE06-D3(BJ)": 1.19, "rev-vdW-DF2": 0.87, "RPBE": 0.99, "ωB97M-V": 1.38}], "agreement": {"margin": 0.03, "all methods but CCSD(T) on a cluster and RPBE": {"on_each_member's_sign": {"agree": 3, "disagree": 0}, "on_each_pair's_order": {"agree": 3, "disagree": 0}}, "all methods": {"on_each_member's_sign": {"agree": 3, "disagree": 0}, "on_each_pair's_order": {"agree": 3, "disagree": 0}}, "HSE06-D3(BJ) against r²SCAN+rVV10": {"on_each_member's_sign": {"agree": 3, "disagree": 0}, "on_each_pair's_order": {"agree": 3, "disagree": 0}, "mean_difference": 0.237, "mean_absolute_difference_as_percent_of_the_mean_size": 25.4, "mean_absolute_difference_in_changes_between_members_as_percent_of_their_mean_size": 8.3}, "rev-vdW-DF2 against r²SCAN+rVV10": {"on_each_member's_sign": {"agree": 3, "disagree": 0}, "on_each_pair's_order": {"agree": 3, "disagree": 0}, "mean_difference": -0.0733, "mean_absolute_difference_as_percent_of_the_mean_size": 7.9, "mean_absolute_difference_in_changes_between_members_as_percent_of_their_mean_size": 5.6}, "ωB97M-V against r²SCAN+rVV10": {"on_each_member's_sign": {"agree": 3, "disagree": 0}, "on_each_pair's_order": {"agree": 3, "disagree": 0}, "mean_difference": 0.417, "mean_absolute_difference_as_percent_of_the_mean_size": 44.8, "mean_absolute_difference_in_changes_between_members_as_percent_of_their_mean_size": 11.1}, "CCSD(T) on a cluster against r²SCAN+rVV10": {"on_each_member's_sign": {"agree": 3, "disagree": 0}, "on_each_pair's_order": {"agree": 3, "disagree": 0}, "mean_difference": 0.36, "mean_absolute_difference_as_percent_of_the_mean_size": 38.7, "mean_absolute_difference_in_changes_between_members_as_percent_of_their_mean_size": 8.3}, "RPBE against r²SCAN+rVV10": {"on_each_member's_sign": {"agree": 3, "disagree": 0}, "on_each_pair's_order": {"agree": 3, "disagree": 0}, "mean_difference": 0.0467, "mean_absolute_difference_as_percent_of_the_mean_size": 5.0, "mean_absolute_difference_in_changes_between_members_as_percent_of_their_mean_size": 2.8}}}, {"quantity": "the adsorption energy, in eV", "methods_and_checks": ["Plane-wave PAW DFT on slabs in the DFT code, with no zero-point terms. A learned potential proposed the structures, r²SCAN+rVV10 converged them, and any other method is a single point on those. This sort of step missed our check against measurements. Against 3 measured activation energies for an H atom to take hydrogen from silicon or diamond, with zero-point terms added and the lowest of our mechanisms for each, r²SCAN+rVV10 was off by 0.15 eV on average (131% of their mean size), and too low in each. Most of that error is diamond's, as silicon has almost no barrier. RPBE has no dispersion term, so can put a state that dispersion binds, as it does a large adsorbed molecule, far too high. The methods' agreement is therefore also counted without it. A value “on a cluster” is a hybrid's on the slab, corrected to the named method on a cluster that is cut from it, and so isn't independent of that hybrid's."], "members": [{"member": "(001)-2×1", "note": "Its radical was aimed by rule.", "r²SCAN+rVV10": -0.03, "CCSD(T) on a cluster": -0.01, "HSE06-D3(BJ)": 0.0, "rev-vdW-DF2": -0.03, "RPBE": 0.04, "ωB97M-V": 0.04}, {"member": "(110)", "note": "Its radical was aimed by rule.", "r²SCAN+rVV10": -0.03, "CCSD(T) on a cluster": -0.01, "HSE06-D3(BJ)": 0.0, "rev-vdW-DF2": -0.03, "RPBE": 0.05, "ωB97M-V": 0.04}, {"member": "(111)", "r²SCAN+rVV10": -0.03, "CCSD(T) on a cluster": -0.02, "HSE06-D3(BJ)": -0.01, "rev-vdW-DF2": -0.03, "RPBE": 0.02, "ωB97M-V": 0.02}], "agreement": {"margin": 0.03, "all methods but CCSD(T) on a cluster and RPBE": {"on_each_member's_sign": {"agree": 0, "disagree": 0, "too_close_to_tell": 3}, "on_each_pair's_order": {"agree": 0, "disagree": 0, "too_close_to_tell": 3}}, "all methods": {"on_each_member's_sign": {"agree": 0, "disagree": 0, "too_close_to_tell": 3}, "on_each_pair's_order": {"agree": 0, "disagree": 0, "too_close_to_tell": 3}}, "HSE06-D3(BJ) against r²SCAN+rVV10": {"on_each_member's_sign": {"agree": 0, "disagree": 0, "too_close_to_tell": 3}, "on_each_pair's_order": {"agree": 0, "disagree": 0, "too_close_to_tell": 3}, "mean_difference": 0.0267, "mean_absolute_difference_as_percent_of_the_mean_size": null, "mean_absolute_difference_in_changes_between_members_as_percent_of_their_mean_size": null}, "rev-vdW-DF2 against r²SCAN+rVV10": {"on_each_member's_sign": {"agree": 0, "disagree": 0, "too_close_to_tell": 3}, "on_each_pair's_order": {"agree": 0, "disagree": 0, "too_close_to_tell": 3}, "mean_difference": 0.0, "mean_absolute_difference_as_percent_of_the_mean_size": null, "mean_absolute_difference_in_changes_between_members_as_percent_of_their_mean_size": null}, "ωB97M-V against r²SCAN+rVV10": {"on_each_member's_sign": {"agree": 0, "disagree": 0, "too_close_to_tell": 3}, "on_each_pair's_order": {"agree": 0, "disagree": 0, "too_close_to_tell": 3}, "mean_difference": 0.0633, "mean_absolute_difference_as_percent_of_the_mean_size": null, "mean_absolute_difference_in_changes_between_members_as_percent_of_their_mean_size": null}, "CCSD(T) on a cluster against r²SCAN+rVV10": {"on_each_member's_sign": {"agree": 0, "disagree": 0, "too_close_to_tell": 3}, "on_each_pair's_order": {"agree": 0, "disagree": 0, "too_close_to_tell": 3}, "mean_difference": 0.0167, "mean_absolute_difference_as_percent_of_the_mean_size": null, "mean_absolute_difference_in_changes_between_members_as_percent_of_their_mean_size": null}, "RPBE against r²SCAN+rVV10": {"on_each_member's_sign": {"agree": 0, "disagree": 0, "too_close_to_tell": 3}, "on_each_pair's_order": {"agree": 0, "disagree": 0, "too_close_to_tell": 3}, "mean_difference": 0.0667, "mean_absolute_difference_as_percent_of_the_mean_size": null, "mean_absolute_difference_in_changes_between_members_as_percent_of_their_mean_size": null}}}, {"quantity": "the reaction energy, in eV", "methods_and_checks": ["Plane-wave PAW DFT on slabs in the DFT code, with no zero-point terms. A learned potential proposed the structures, r²SCAN+rVV10 converged them, and any other method is a single point on those. This sort of step missed our check against measurements. Against 3 measured activation energies for an H atom to take hydrogen from silicon or diamond, with zero-point terms added and the lowest of our mechanisms for each, r²SCAN+rVV10 was off by 0.15 eV on average (131% of their mean size), and too low in each. Most of that error is diamond's, as silicon has almost no barrier. RPBE has no dispersion term, so can put a state that dispersion binds, as it does a large adsorbed molecule, far too high. The methods' agreement is therefore also counted without it. A value “on a cluster” is a hybrid's on the slab, corrected to the named method on a cluster that is cut from it, and so isn't independent of that hybrid's."], "members": [{"member": "(001)-2×1", "note": "Its radical was aimed by rule.", "r²SCAN+rVV10": -0.91, "CCSD(T) on a cluster": -0.65, "HSE06-D3(BJ)": -0.72, "rev-vdW-DF2": -0.85, "RPBE": -1.35, "ωB97M-V": -0.64}, {"member": "(110)", "note": "Its radical was aimed by rule.", "r²SCAN+rVV10": -1.98, "CCSD(T) on a cluster": -1.66, "HSE06-D3(BJ)": -1.78, "rev-vdW-DF2": -1.92, "RPBE": -2.48, "ωB97M-V": -1.68}, {"member": "(111)", "r²SCAN+rVV10": -1.26, "CCSD(T) on a cluster": -0.94, "HSE06-D3(BJ)": -1.07, "rev-vdW-DF2": -1.21, "RPBE": -1.78, "ωB97M-V": -0.95}], "agreement": {"margin": 0.03, "all methods but CCSD(T) on a cluster and RPBE": {"on_each_member's_sign": {"agree": 3, "disagree": 0}, "on_each_pair's_order": {"agree": 3, "disagree": 0}}, "all methods": {"on_each_member's_sign": {"agree": 3, "disagree": 0}, "on_each_pair's_order": {"agree": 3, "disagree": 0}}, "HSE06-D3(BJ) against r²SCAN+rVV10": {"on_each_member's_sign": {"agree": 3, "disagree": 0}, "on_each_pair's_order": {"agree": 3, "disagree": 0}, "mean_difference": 0.193, "mean_absolute_difference_as_percent_of_the_mean_size": 14.0, "mean_absolute_difference_in_changes_between_members_as_percent_of_their_mean_size": 0.9}, "rev-vdW-DF2 against r²SCAN+rVV10": {"on_each_member's_sign": {"agree": 3, "disagree": 0}, "on_each_pair's_order": {"agree": 3, "disagree": 0}, "mean_difference": 0.0567, "mean_absolute_difference_as_percent_of_the_mean_size": 4.1, "mean_absolute_difference_in_changes_between_members_as_percent_of_their_mean_size": 0.9}, "ωB97M-V against r²SCAN+rVV10": {"on_each_member's_sign": {"agree": 3, "disagree": 0}, "on_each_pair's_order": {"agree": 3, "disagree": 0}, "mean_difference": 0.293, "mean_absolute_difference_as_percent_of_the_mean_size": 21.2, "mean_absolute_difference_in_changes_between_members_as_percent_of_their_mean_size": 3.7}, "CCSD(T) on a cluster against r²SCAN+rVV10": {"on_each_member's_sign": {"agree": 3, "disagree": 0}, "on_each_pair's_order": {"agree": 3, "disagree": 0}, "mean_difference": 0.3, "mean_absolute_difference_as_percent_of_the_mean_size": 21.7, "mean_absolute_difference_in_changes_between_members_as_percent_of_their_mean_size": 5.6}, "RPBE against r²SCAN+rVV10": {"on_each_member's_sign": {"agree": 3, "disagree": 0}, "on_each_pair's_order": {"agree": 3, "disagree": 0}, "mean_difference": -0.487, "mean_absolute_difference_as_percent_of_the_mean_size": 35.2, "mean_absolute_difference_in_changes_between_members_as_percent_of_their_mean_size": 7.5}}}]}